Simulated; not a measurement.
{"material": "amorphous Si₇₃Al₂₇ oxide", "family": "silicate glasses and oxynitrides", "design": {"base": "Si", "second": "Al", "second_percent": 27, "third": null, "third_percent": 0, "fourth": null, "fourth_percent": 0, "nitrogen": 0}, "nominal_atomic_percent": {"Al": 9.42, "O": 65.1, "Si": 25.48}, "method": "The learned potential PET-MAD-S 1.6 cooled 6 melts of about 102 atoms (starting temperature 4300 to 4500 K) at 94 to 99 K/ps, with its pressure corrected to DFT's, to 45% of their starting temperature, and then to 300 K in a few ps. r²SCAN+rVV10 then relaxed each glass's atoms and volume at 0 K. Springs kept the hot anions from pairing. So fast a quench leaves more disorder than a real glass has, and the composition may really crystallise or unmix. VASP then calculated the cells in r²SCAN+rVV10 at one k-point, without spin. A cell counts as relaxed if no force is over 0.15 eV/Å. A learned potential proposes how the ions follow a strain or a field, and directions in which it slides are pinned. That can leave one cell's modulus a fifth too high. The moduli are Voigt's averages, an upper bound. Neighbours are counted within 1.32 times the cation's usual distance to its three nearest anions, and their means are over the cations. The mean bond length averages each kind of bond's median. The formation energy is from the elements' crystals and molecules, whose runs had their own cutoff and k-meshes, with no correction. The electrons' responses are plain r²SCAN's. The spectrum is of independent electrons on a finer mesh, with the empty bands raised by HSE06's shift. Tauc's line is fitted where α is 30,000 to 200,000 per cm, and no gap is given where it ends well below the cells' lowest transitions. The index is at 633 nm, from ε∞ in a finite field, with that spectrum's dispersion.", "check_against_measurements": {"summary": "Against measurements on dense films and bulk glasses of oxides and oxynitrides, this method's mean error, and its root-mean-square error in a change, were: density 1% low and 5% (45 cases); Young's modulus 18% low and 21% (29 cases); index 1% high and 3% (34 cases); dielectric constant κ 3% low and 37% (76 cases); Tauc gap 13% low and 23% (31 cases, and 1 with no value). Over amorphous materials of all sorts, they were 1% high and 2% for 50 bond lengths, and 1% high and 13% for 53 coordination numbers. No formation energy or thermal conductivity was compared.", "properties": {"density": {"bar": "met", "least_change_taken_as_resolved": "12%"}, "Young's modulus": {"bar": "missed, with an error in a change of 21% (23% among films), against a bar of 11% and 64% for predicting no change", "least_change_taken_as_resolved": "26%"}, "refractive index": {"bar": "missed, with an error in a change of 4.1% among films, against a bar of 3.5% and 19% for predicting no change", "least_change_taken_as_resolved": "7%"}, "dielectric constant κ": {"bar": "missed, with an error in a change of 37% (45% among films), against a bar of 15% and 90% for predicting no change", "least_change_taken_as_resolved": "57%"}, "Tauc gap": {"bar": "missed, with an error in a change of 23%, against a bar of 9% and 39% for predicting no change", "least_change_taken_as_resolved": "26%"}, "mean bond length": {"bar": "missed, with an error in a change of 2.7% among films, against a bar of 2% and 22% for predicting no change", "least_change_taken_as_resolved": "4%"}, "mean coordination number": {"bar": "missed, with an error in a change of 13% (15% among films), against a bar of 10% and 69% for predicting no change", "least_change_taken_as_resolved": "17%"}}}, "density_g_per_cm3": {"mean": 2.392, "standard_error": 0.027, "cells": 6}, "youngs_modulus_gpa": {"mean": 75.874, "standard_error": 2.872, "cells": 6}, "refractive_index": {"mean": 1.508, "standard_error": 0.004, "cells": 4}, "static_dielectric_constant": {"mean": 4.649, "standard_error": 0.101, "cells": 4}, "tauc_gap_ev": {"mean": 6.706, "standard_error": 0.056, "cells": 4}, "mean_coordination": {"mean": 4.023, "standard_error": 0.025, "cells": 6}, "mean_bond_length_angstrom": {"mean": 1.658, "standard_error": 0.006, "cells": 6}, "formation_energy_ev_per_atom": {"mean": -2.997, "standard_error": 0.007, "cells": 6}, "reuss_lower_bound_on_youngs_modulus_gpa": 68.347, "neighbours": {"Al": {"O": {"number": 4.086, "median_distance_angstrom": 1.758}}, "O": {"Al": {"number": 0.597, "median_distance_angstrom": 1.758}, "Si": {"number": 1.562, "median_distance_angstrom": 1.62}}, "Si": {"O": {"number": 4.0, "median_distance_angstrom": 1.62}}}, "spectrum": {"note": "Near and below the gap it includes the defect states that so fast a quench leaves.", "photon_energy_ev": [5.7, 6.2, 6.7, 7.2, 7.7, 8.2, 8.7, 9.2, 9.7], "epsilon_2": [0.0, 0.001, 0.012, 0.04, 0.13, 0.26, 0.424, 0.587, 0.806]}, "notes_on_the_results": {"remarks": ["HSE06's highest filled and lowest empty levels at Γ, which may be a defect's, lie 6.40, 6.45, 6.23, 6.17 eV apart in the cells. It puts the six levels on each side of the gap 1.16 eV further apart, on average, than r²SCAN does.", "Tauc's line is fitted to the cells' mean r²SCAN spectrum of independent electrons, raised by that much, where α is 30,000 to 200,000 cm⁻¹. α first reaches 10,000 cm⁻¹ at 7.25 eV and 100,000 cm⁻¹ at 8.65 eV.", "The cells' own indices are 1.520, 1.505, 1.501, 1.504, and those cells' mean density is 2.397 g/cm³."]}, "run_times": ["melt and quench on the learned potential PET-MAD-S 1.6 (with VASP's single points, to correct its pressure) (103 atoms): 8,175 s on 4 vCPUs (AMD EPYC).", "r²SCAN+rVV10 relaxation in VASP, 6 runs (98 to 103 atoms): 189 to 443 s each on 16 vCPUs (AMD EPYC, Intel Xeon).", "r²SCAN response to a field in VASP, 4 runs (98 to 103 atoms): 607 to 1,367 s each on 16 vCPUs (AMD EPYC, Intel Xeon).", "r²SCAN+rVV10 force constants in VASP, 4 runs (98 to 103 atoms): 367 to 532 s each on 16 vCPUs (AMD EPYC, Intel Xeon).", "r²SCAN+rVV10 elastic constants in VASP, 6 runs (98 to 103 atoms): 627 to 1,026 s each on 16 vCPUs (AMD EPYC, Intel Xeon).", "HSE06 levels in VASP, 4 runs (98 to 103 atoms): 103 to 139 s each on 16 vCPUs (AMD EPYC, Intel Xeon).", "r²SCAN optical spectrum in VASP, 4 runs (98 to 103 atoms): 355 to 432 s each on 16 vCPUs (Intel Xeon).", "melt and quench on the learned potential PET-MAD-S 1.6, 5 runs (98 to 103 atoms): 3,078 to 7,150 s each on 4 vCPUs (AMD EPYC, Intel Xeon).", "r²SCAN response to a field in VASP (again, by damped steps, as the Born charges had missed their sum rule), 3 runs (98 to 103 atoms): 985 to 2,773 s each on 16 vCPUs (AMD EPYC, Intel Xeon)."]}